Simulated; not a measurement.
{"property": "capture of carriers at a defect's level", "host": "wurtzite AlN", "formula": "AlN", "space_group": "P6_3mc", "defect": "Mg on a site of Al next to a vacancy of N", "symbol": "Mg_Al–v_N", "level": "(-1/-2)", "series": ["Capture at the levels of Mg_Al–v_N in wurtzite AlN", "Capture at the (-1/-2) level of Mg_Al in wurtzite AlN, alone and with a neighbouring defect", "Capture at the (-1/-2) level of v_N in wurtzite AlN, alone and with a neighbouring defect"], "method": "Every value is calculated by DFT, and not measured, in our plane-wave PAW DFT code. Each is under its method's name: the screened hybrid HSE06; DD-r²SCAN, which is r²SCAN with a share of 1/ε∞ = 0.236 of unscreened exact exchange; the middle-range hybrid HISS; or plain r²SCAN, whose gap is too narrow. The cell has 160 sites, on r²SCAN's lattice, with one mean-value k-point and smooth cutoffs centred on 480 eV (HSE06 and HISS) and 510 eV (DD-r²SCAN and r²SCAN). Each charge's start came from a search of many sites, shapes and spins in r²SCAN and HSE06, on an earlier build. HSE06 relaxed those starts. To find two states that a downhill path joins, one charge's structure is then given the other charge and relaxed. Each method relaxed both states at those spins, and followed each along the line through the minima, with closed shells kept unpolarised. Lower electronic states were searched for at both minima's structures, and not at the other points. The points take a looser SCF tolerance than the default, which moved a test's energy by under 0.2 meV. Where the carrier leaves its orbital on the defect, the difference of the two curves is extended as a straight line. Levels have Kumagai and Oba's correction (Phys. Rev. B 89, 195205), and count from that method's own band edges. The ions beyond the cell are added, as a second vibration that a point charge displaces, to the relaxation energies, Huang–Rhys factors, light, barriers and cross-sections. Cross-sections follow Alkauskas, Yan and Van de Walle (Phys. Rev. B 90, 075202), on each method's anharmonic curves. All take HSE06's electron–phonon coupling with the bands within 26 meV of the edge, uncorrected for the cell's charge, and a point charge's Sommerfeld factor at HSE06's harmonic mean mass. That analysis is by our own code. There is no spin–orbit coupling, dispersion term, vibrational entropy or narrowing of the gap by vibrations.", "lab_check": {"result": "This kind missed most of the marks that were set before it was compared with measurements. Only its levels passed. The figures are HSE06's, mostly for Si, Ge and GaN, and no gate oxide or silicon nitride was checked.", "levels": "Passed in HSE06 and DD-r²SCAN, and missed in the other two. 55 of 57 were found, and missed by 0.13 eV on average (10% of the gap), and by up to 0.67. DD-r²SCAN's missed by 0.13, HISS's by 0.18 and r²SCAN's by 0.28. Differences within a host missed by 0.14 eV, which is 90% of their mean size, though those over 0.2 eV had the right sign in 93% of pairs. The only three in oxides (Ga₂O₃ and ZnO) were all about 0.4 eV too shallow (34 to 71% of their depth). HSE06's gaps of GaN and AlN are 8% too narrow, and the other hybrids' 5 to 16% too wide. Oxides' gaps may be further off.", "relaxation_energies": "Missed. 20 were too large by 0.17 eV on average (53% of the measured mean), as an offset and not a factor, and the other hybrids' were larger still. In GaN about 0.07 eV of that comes from how the measured ones are defined. Changes within a host were good to 28%, and those over 0.1 eV had the right sign in 96% of pairs. Ten phonon energies were 37% too low, largely as they leave out the ions beyond the cell.", "light": "Missed. All 16 energies were too low, by 0.45 eV on average (17%; DD-r²SCAN's missed by 12% and HISS's by 11%) and by up to 1.3 in ZnO, though changes over 0.2 eV within a host all had the right sign. Ten widths in GaN were within 11% on average, but their order was unreliable.", "cross_sections": "Missed badly. 30 of 44 got a value. The 16 that release under three times their relaxation energy were off by a median factor of 10, and by up to 10⁵. The other 14 were off by a median factor of about 6,000, and by up to 10¹⁰ or more, nearly all too low, as were all 7 at attractive centres.", "barriers": "Missed. The cross-sections' own had a value for only 11, which missed by 0.02 eV on average, or as much as their size. Of the 16 classical barriers on the curves, 8 were under 0.1 eV, and the rest were 0.12 to 2.3 eV. So a high barrier or a small cross-section here doesn't show that the real capture is slow."}, "known_error": "A random sample, of 69 levels of 25 defects, was repeated in HSE06 in a cell about twice as large, at one k-point. In gaps over 2 eV the levels moved by 0.3% of the gap on average, the relaxation energies by 1.5% of their mean and the barriers by 5% of theirs. In narrower gaps those were 1.3%, 7% and 27%, the last mostly in a few cases. Cross-sections typically moved under twofold, but at worst by over 10⁵ (in Ge). By the later, fuller set of those repeats, about one in nine distances between the minima, and one in seven Huang–Rhys factors, moved by 10% or more. Searching 26 crossings in all coordinates changed their barriers by about 20% of their mean, and lowered 5 by over 0.1 eV. In a small cell, VASP's HSE06 repeated 172 sums of the two relaxation energies to 0.3% of their mean in the wider gaps, and to 0.5% in the narrower. In one more it ended in another electronic state, and was 55% higher. A barrier that rests on an extended curve is rough. Searching 61 defects again, with three times the random moves, found a lower state at 7 of their 183 stable charges (4%).", "definitions": "Q is the mass-weighted distance along the straight line from the higher charge's minimum (x = 0) to the lower's (x = 1). A charge's relaxation energy is its energy at the other's structure above its own minimum. Its phonon energy is from the cell's curvature along Q about that minimum, and its Huang–Rhys factor counts the phonons in its relaxation. A barrier on the curves is the least classical energy at which the two states meet, with the carrier at its band's edge. Tunnelling or a crossing off the line can make a real activation energy far lower, and a repulsive centre's field adds to it. Marcus's is (released − λ)²/4λ, for the mean relaxation energy λ, where the two are within twofold. A capture is inverted if it releases more than the final charge's relaxation energy. Light's energies are vertical ones, between the level and that band's edge. They're given where they lie in the gap and both charges keep the carrier on the defect, and don't show that it glows. A width is at half height, for a Gaussian. It takes one vibration along the line for all those in the cell, and so is narrower than they would give wherever soft and stiff ones both take part. A cross-section is for direct capture by many phonons alone, into one final structure, and is the coefficient over √(3kT/m), with the density-of-states mass. It leaves out capture through excited or hydrogen-like states, other vibrations, Auger capture and light, so a real one can be far larger. The carrier is taken to be in its band, though many oxides trap holes by themselves. A host's atom between the sites, with an empty site beside it, has sometimes just swung aside by about 1 Å, with its bonds whole. A small v is a vacancy.", "notes_with_values_in_HSE06_unless_they_name_another_method": ["Some of these results are doubtful; see the notes after them."], "band_gap_eV": {"HSE06": 5.59, "DD-r²SCAN": 6.65, "HISS": 6.62, "r²SCAN": 4.91}, "level_above_valence_band_eV": {"HSE06": 5.39, "DD-r²SCAN": 6.07, "HISS": 6.04, "r²SCAN": 4.9}, "distance_between_the_minima_u½Å": {"HSE06": 2.15, "DD-r²SCAN": 2.17, "HISS": 2.18, "r²SCAN": 2.17}, "longest_move_of_an_atom_Å": {"HSE06": 0.19, "DD-r²SCAN": 0.2, "HISS": 0.2, "r²SCAN": 0.2}, "part_of_each_relaxation_energy_from_ions_beyond_the_cell_eV": 0.2, "states": [{"charge": -1, "net_spin_μB": 1, "structure_in_HSE06": "One Mg lies on a 4-fold site of Al, with 3 N at 2.03 to 2.07 Å. A 4-fold site of N is empty, 1.80 Å from the Mg.", "relaxation_energy_eV": {"HSE06": 0.76, "DD-r²SCAN": 0.81, "HISS": 0.84, "r²SCAN": 0.76}, "phonon_energy_meV": {"HSE06": 29, "DD-r²SCAN": 31, "HISS": 31, "r²SCAN": 29}, "Huang_Rhys_factor": {"HSE06": 21.0, "DD-r²SCAN": 22.0, "HISS": 22.0, "r²SCAN": 21.0}}, {"charge": -2, "net_spin_μB": 0, "structure_in_HSE06": "One Mg lies on a 4-fold site of Al, with 3 N at 2.04 to 2.09 Å. A 4-fold site of N is empty, 1.74 Å from the Mg.", "relaxation_energy_eV": {"HSE06": 0.71, "DD-r²SCAN": 0.76, "HISS": 0.78, "r²SCAN": 0.7}, "phonon_energy_meV": {"HSE06": 38, "DD-r²SCAN": 39, "HISS": 39, "r²SCAN": 38}, "Huang_Rhys_factor": {"HSE06": 15.0, "DD-r²SCAN": 16.0, "HISS": 16.0, "r²SCAN": 15.0}}], "electron_capture": {"reaction": "Mg_Al–v_N(-1) + e⁻ → Mg_Al–v_N(-2)", "centre": "repulsive", "energy_released_eV": {"HSE06": 0.2, "DD-r²SCAN": 0.58, "HISS": 0.57, "r²SCAN": 0.01}, "barrier_on_the_curves_eV": {"DD-r²SCAN": 0.01, "HISS": 0.02}, "Marcus's_barrier_eV": {"HSE06": 0.1, "DD-r²SCAN": 0.01, "HISS": 0.02, "r²SCAN": 0.18}, "absorbed_light_that_frees_the_carrier_eV": {"HSE06": 0.97, "DD-r²SCAN": 1.39, "HISS": 1.41, "r²SCAN": 0.77}, "direct_multiphonon_cross_section_at_300_K_cm²": {"HSE06": 9.6e-19, "DD-r²SCAN": 3.8e-17, "HISS": 3.4e-17, "r²SCAN": 2.4e-20}, "its_range_among_the_hybrids_in_decades": 1.6, "in_HSE06": {"coupling_eV_per_u½Å": 0.033, "coupling_taken_at": "Mg_Al–v_N(-2)", "Sommerfeld_factor_at_300_K": 0.0077, "coefficient_at_300_K_cm³_per_s": 2e-11, "cross_section_cm²": {"150 K": 6e-20, "450 K": 3.5e-18}, "its_activation_energy_near_300_K_eV": 0.09}}, "hole_capture": {"reaction": "Mg_Al–v_N(-2) + h⁺ → Mg_Al–v_N(-1)", "centre": "attractive", "energy_released_eV": {"HSE06": 5.39, "DD-r²SCAN": 6.07, "HISS": 6.04, "r²SCAN": 4.9}, "barrier_on_the_curves_eV": {"HSE06": "over 2.5", "DD-r²SCAN": "over 2.5", "HISS": "over 2.5", "r²SCAN": "over 2.5"}, "Marcus's_barrier_eV": {"HSE06": "over 2.5", "DD-r²SCAN": "over 2.5", "HISS": "over 2.5", "r²SCAN": "over 2.5"}, "emitted_light_eV": {"HSE06": 4.63, "DD-r²SCAN": 5.26, "HISS": 5.21, "r²SCAN": 4.14}, "its_width_at_0_K_eV": {"HSE06": 0.49, "DD-r²SCAN": 0.5, "HISS": 0.51, "r²SCAN": 0.49}, "doubts_on_the_cross_section": "In HSE06 the capture releases over three times its relaxation energy, where one vibration gives far too little, and other routes usually take over. An attractive centre often captures much faster through its hydrogen-like states.", "direct_multiphonon_cross_section_at_300_K_cm²": {"HSE06": "under 1e-24", "DD-r²SCAN": "under 1e-24", "HISS": "under 1e-24", "r²SCAN": "under 1e-24"}, "in_HSE06": {"coupling_eV_per_u½Å": 0.0062, "coupling_taken_at": "Mg_Al–v_N(-1)", "Sommerfeld_factor_at_300_K": 32.0}}, "agreement_between_methods": {"the_level_lies": {"in the gap's upper half": "HSE06, DD-r²SCAN, HISS and r²SCAN"}, "the_lower_barrier_on_the_curves_is": {"the electron's": "HSE06, DD-r²SCAN, HISS and r²SCAN"}, "the_electron's_capture_is": {"not inverted": "HSE06, DD-r²SCAN, HISS and r²SCAN"}, "the_hole's_capture_is": {"inverted": "HSE06, DD-r²SCAN, HISS and r²SCAN"}, "range_of_λ_among_the_hybrids_as_percent_of_its_mean": 9}, "atoms_in_HSE06": {"orbital_that_takes_the_carrier": "By Löwdin's projections at x = 0.5 and one k-point, which can make like atoms differ, it has 29% on Al3 (mostly p), 15% on Al1 (mostly p) and 10% on Al2 (mostly p), and 5% on the half of the atoms that is furthest from the defect.", "bonds_and_near_distances_that_change_most_Å_from_-1_to_-2": ["Al2–Al3 3.141 → 2.843", "Al2–Mg1 3.017 → 2.810", "Al1–Al3 3.098 → 3.253", "Al2–N9 1.910 → 1.995", "N7–Al3 1.897 → 1.963", "Al4–N10 1.922 → 1.984", "N4–Al2 1.939 → 1.996", "Al5–N6 1.893 → 1.841", "N5–Al3 1.895 → 1.933"], "shortest_distances_between_a_vacancy's_neighbours_Å": ["Al–Al 2.88 → 2.80 (3.11 in the perfect crystal)", "Al–Mg 3.02 → 2.81 (3.11 in the perfect crystal)", "Al–Mg 2.99 → 2.95 (3.11 in the perfect crystal)", "Al–Mg 3.00 → 2.95 (3.07 in the perfect crystal)", "Al–Al 3.14 → 2.84 (3.07 in the perfect crystal)", "Al–Al 3.10 → 3.25 (3.07 in the perfect crystal)"], "columns": "atom | place at x = 0, in Å from the defect's middle | move to x = 1, in Å | moments at x = 0 and 1, in μB | Bader charges likewise", "nearest_atoms": ["Mg1 | -0.74 0.43 0.27 | 0.06 -0.04 0.02 | 0.06 0.00 | 1.65 1.65", "Al1 | 2.25 0.35 0.37 | 0.00 0.03 0.14 | 0.12 0.00 | 1.80 1.16", "Al2 | 0.82 -2.15 0.39 | -0.03 0.15 -0.12 | 0.13 0.00 | 1.73 2.17", "Al3 | 0.71 -0.40 -2.22 | -0.06 -0.15 0.05 | 0.21 0.00 | 1.65 1.20", "N1 | -0.81 2.37 -0.30 | 0.01 -0.03 0.00 | 0.01 0.00 | -2.47 -2.47", "N2 | -2.45 -0.49 -0.31 | -0.01 0.00 0.02 | 0.01 0.00 | -2.47 -2.47", "N3 | -0.79 0.45 2.33 | -0.02 0.01 0.04 | 0.01 0.00 | -2.47 -2.48", "N4 | -0.76 -3.07 -0.25 | -0.03 -0.03 0.01 | 0.00 0.00 | -2.48 -2.49", "N5 | -0.85 0.49 -2.81 | 0.00 -0.01 -0.01 | 0.05 0.00 | -2.52 -2.52", "N6 | 0.75 -2.22 -2.78 | 0.00 -0.10 -0.11 | 0.02 0.00 | -2.50 -2.52", "Al4 | 0.76 -0.44 2.82 | 0.03 0.02 -0.09 | 0.04 0.00 | 2.48 2.47", "N7 | 2.30 0.46 -2.79 | -0.05 -0.03 0.03 | 0.03 0.00 | -2.50 -2.49", "N8 | 2.33 0.48 2.28 | 0.09 0.05 0.13 | 0.04 0.00 | -2.51 -2.54", "N9 | 0.74 -2.27 2.29 | -0.01 0.01 -0.05 | 0.05 0.00 | -2.52 -2.51", "Al5 | 0.74 -2.22 -4.67 | 0.00 -0.02 -0.06 | 0.00 0.00 | 2.48 2.48", "N10 | 0.76 -0.44 4.74 | 0.01 0.00 -0.02 | 0.00 0.00 | -2.49 -2.48"]}, "curves_in_HSE06": {"columns": "x | Q in u½Å | the cell's energy in eV above its own minimum, of Mg_Al–v_N(-1) | of Mg_Al–v_N(-2). Brackets mark a point that the curve leaves out, as one charge's electrons are changing their state there or before it, and a dash one that wasn't obtained.", "points": ["-1.92 | -4.11 | 2.598 | (3.741)", "-1.44 | -3.10 | 1.407 | (2.446)", "-1.01 | -2.16 | 0.637 | 1.569", "-0.55 | -1.19 | 0.170 | 0.965", "0.00 | 0.00 | 0.000 | 0.510", "0.25 | 0.54 | 0.028 | 0.331", "0.50 | 1.07 | 0.119 | 0.166", "0.75 | 1.61 | 0.291 | 0.046", "1.00 | 2.15 | 0.565 | 0.000", "1.45 | 3.11 | 1.352 | 0.176", "1.81 | 3.90 | 2.309 | 0.621", "2.20 | 4.72 | 3.625 | 1.416", "2.59 | 5.55 | 5.328 | 2.615"]}, "host_crystal": {"primitive_cell_Å": ["3.1071 0.0000 0.0000", "-1.5536 2.6908 0.0000", "0.0000 0.0000 4.9789"], "supercell_matrix": [[-4, 0, 0], [1, -2, 2], [2, 5, 0]], "nearest_image_Å": 12.4, "means_over_directions_in_r²SCAN": {"optical_permittivity": 4.24, "static_permittivity": 8.23, "mean_longitudinal_optical_phonon_meV": 113}, "masses_of_one_band_and_valley_in_HSE06": {"electron": {"density_of_states": 0.3, "harmonic_mean": 0.3}, "hole": {"density_of_states": 1.6, "harmonic_mean": 0.64}}}, "notes_on_the_results": {"notes_with_values_in_HSE06_unless_they_name_another_method": ["At the other charge's structure Mg_Al–v_N(-2) has a lower electronic state than the one whose values are given: by 0.12 eV in DD-r²SCAN (net spin 0 μB) and 0.10 eV in r²SCAN (net spin 0 μB).", "In the search for starts this pair at -2 lay above its separated parts at every Fermi level, so there it isn't bound, and would last only while they can't move."]}, "run_times": ["HSE06 relaxation and search for lower electronic states in our DFT code, 3 runs (159 atoms): 20 to 34 s each on one H100.", "HSE06 in our DFT code: both charges' relaxations, the points of both curves, and the searches for lower electronic states (159 atoms): 137 s on one H100.", "HSE06 relaxation of the perfect supercell, and band edges in the primitive cell, in our DFT code (160 atoms): 16 s on one H200.", "HSE06 electron–phonon couplings with the band edges in our DFT code (159 atoms): 80 s on one H100.", "DD-r²SCAN in our DFT code: both charges' relaxations, the points of both curves, and the searches for lower electronic states (159 atoms): 241 s on one H100.", "DD-r²SCAN relaxation of the perfect supercell, and band edges in the primitive cell, in our DFT code (160 atoms): 17 s on one H200.", "HISS in our DFT code: both charges' relaxations, the points of both curves, and the searches for lower electronic states (159 atoms): 173 s on one H100.", "HISS relaxation of the perfect supercell, and band edges in the primitive cell, in our DFT code (160 atoms): 34 s on one H200.", "r²SCAN in our DFT code: both charges' relaxations, the points of both curves, and the searches for lower electronic states (159 atoms): 959 s on 32 vCPUs (AMD EPYC 9755).", "r²SCAN relaxation of the perfect supercell, and band edges in the primitive cell, in our DFT code (160 atoms): 12 s on one H200."]}